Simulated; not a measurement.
{"formula": "C10H4Cl4N2O2", "space_group": "C2/c", "property": "orbital make-up of the electronic states", "method": {"name": "r²SCAN+rVV10, with Löwdin's projections of the states", "program": "our DFT code", "known_error": "In our tests on 61 crystals, our DFT code and VASP agreed within 0.05 eV on a centre and 1 point on a share nine times in ten, but another choice of orbitals often changes a share by 10 to 60% of itself, and typically moves a centre by 0.1 eV, or by 0.3 for an early metal's d and 0.7 for a metal's p."}, "notes": ["Our DFT code projects the states on free atoms' orbitals, made orthogonal by Löwdin's method, and our own script averages over energy, so counts and shares are approximate.", "A shell's centre is the mean energy of the middle 80% of its filled states, over all its element's atoms, and its marks are the means around their 10% and 90% points. Its count includes its share of the bonds, so a formally empty shell has one too.", "Energies are from the valence-band top, and states are counted down to −12 eV. A shell may have gaps between its marks, so its centre is a mean and needn't be a level. Weight in a distant band can pull a mark far out, and the centre too.", "The shares of the highest filled and the lowest empty state are means over any states that are degenerate with them. Those within 0.3 eV can differ, since a flatter band nearby can outweigh that state.", "The rest of the states lies in shells that aren't named, such as most elements' outer s, or in no orbital, as between the atoms.", "The remaining notes are on the crystal's structure and ground state.", "In a crystal of molecules, the gap in r²SCAN+rVV10 was typically 35 to 45% narrower than by G₀W₀ in our tests."], "caution": "Some of these results are doubtful; see the notes after them.", "values": {"filled_shells": {"C 2p": {"electrons_per_atom": 2.4, "centre_eV": -5.67, "lower_mark_eV": -9.8, "upper_mark_eV": -1.1}, "H 1s": {"electrons_per_atom": 0.6, "centre_eV": -5.67, "lower_mark_eV": -9.3, "upper_mark_eV": -2.2}, "O 2p": {"electrons_per_atom": 4.2, "centre_eV": -6.05, "lower_mark_eV": -10.3, "upper_mark_eV": -2.6}, "N 2p": {"electrons_per_atom": 3.6, "centre_eV": -3.92, "lower_mark_eV": -9.3, "upper_mark_eV": -1.7}, "Cl 3p": {"electrons_per_atom": 5.0, "centre_eV": -2.88, "lower_mark_eV": -6.2, "upper_mark_eV": -1.4}}, "shares_within_0.3_eV_of_the_valence_band_top_percent": {"C 2p": 53, "Cl 3p": 29, "N 2p": 9, "O 2p": 8, "the rest": 1}, "shares_within_0.3_eV_of_the_conduction_band_bottom_percent": {"C 2p": 67, "Cl 3p": 14, "N 2p": 8, "O 2p": 5, "H 1s": 1, "the rest": 6}, "shares_of_the_highest_filled_state_percent": {"C 2p": 52, "Cl 3p": 33, "N 2p": 7, "O 2p": 6, "the rest": 1}, "shares_of_the_lowest_empty_state_percent": {"C 2p": 66, "Cl 3p": 14, "N 2p": 8, "O 2p": 5, "H 1s": 1, "the rest": 6}}, "structure": {"cell": {"a": 17.61, "b": 4.193, "c": 17.378, "beta": 116.38}, "sites": [["C", "8f", 0.0204, 0.1521, 0.4356], ["C", "8f", 0.0562, 0.1872, 0.0614], ["C", "8f", 0.0777, 0.0431, 0.0005], ["C", "8f", 0.1826, 0.3224, 0.0838], ["C", "8f", 0.2358, 0.0122, 0.8714], ["H", "8f", 0.2037, 0.0078, 0.9123], ["H", "8f", 0.2435, 0.2258, 0.3511], ["O", "8f", 0.1236, 0.3666, 0.1141], ["N", "8f", 0.159, 0.1348, 0.0179], ["Cl", "8f", 0.0429, 0.3282, 0.3596], ["Cl", "8f", 0.1683, 0.2233, 0.7741]], "relaxed_in": "r²SCAN+rVV10", "starting_structure": "a measured one from the Crystallography Open Database"}, "ground_state": {"method": "r²SCAN+rVV10", "program": "our DFT code", "energy_above_hull_meV_per_atom": 247, "magnetic_order": "none"}, "notes_on_the_results": {"notes": ["What a shell has below the lowest energy that is counted, as in the 2s bands of N, O and F, is left out, so its count can be short. That limit may run through a band here, so the marks and centres of O 2p may depend on it."]}, "run_times": {"this_property": ["Our DFT code, r²SCAN+rVV10 single point with density of states (44 atoms, 6×6×6 k-mesh, 14×14×14 k-mesh for the density of states): 6.1 min on 16 vCPUs (AMD EPYC)."]}}